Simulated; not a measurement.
{"fragment": "SiH3SiHSiH3", "formula": "Si3H7", "covered_by": "acac*, 3 in the cell, or 1.9 a nm²", "abbreviations": {"acac": "acetylacetonate, C5H7O2"}, "face": "NiSi(111)", "about": "Part of a network of reactions for the thermal atomic layer deposition of NiSi on itself. The slab was cut from the crystal at rev-vdW-DF2's lattice (a = 5.156, b = 3.364, c = 5.600 Å), and is 8.2 Å thick, with its lowest 57% of atoms held and Ni and Si outermost. In rev-vdW-DF2 it had the lowest surface energy, by only 1 to 3%, of 39 endings of 9 low-index faces that aren't polar, each in its smallest cell, at chemical potentials midway between those of the film's equilibria with its two neighbouring solids. In rev-vdW-DF2's tests of this slab with Cl, CO and an adatom, a finer k-mesh than the energies' moved an energy of adsorption by up to 0.01 eV (0.8%), a wider cell (where the site was the same) by 0.009 eV (0.7%), and more held layers by 0.03 eV (2.3%), where the percentages are of those energies' mean size.", "method": "Plane-wave PAW DFT in our DFT code. rev-vdW-DF2 made the structures and vibrations, from starts that learned potentials proposed, and r²SCAN+rVV10, optB88-vdW and RPBE are single points on those structures. optB88-vdW is close kin to rev-vdW-DF2, so their agreement shows little. RPBE has no dispersion, so it binds large fragments too weakly, to the slab and to each other. A star marks what is adsorbed. Energies are electronic, with no zero-point energy unless they say so. PET-MAD ran with D3 dispersion. The slab is Ni56Si64, with its lowest 68 atoms held, in a cell of 1.54 nm² by 27.5 Å, with a dipole correction. Its k-mesh is 2×2 shifted for structures and 3×3 shifted for energies, which are extrapolated from a Gaussian smearing of 0.2 eV. Each energy had a search for lower electronic states. rev-vdW-DF2's also tested for a magnet, and the other methods have spin only where it found one. In a bond or a structure the slab's atoms are marked (s) and the layer's (l), and z is from the slab's highest atom under the layer alone. Atoms count as bonded within 1.22 times the sum of their covalent radii plus 0.1 Å, and hollows of different stacking aren't told apart. Wavenumbers are with the slab held still, so by the reduced mass the stretch of a bond to one of its atoms is too low, by up to about half where that atom is much the lighter. The layer is held still too, so the stretch of a heavy atom's bond to one of its light atoms can be several times too low. The layer's copies are spectators, and whatever the equation names is added to them. Every structure has that same count, which stay whole on the slab but are arranged anew, and its energy is taken against the layer alone, as its own search arranged it, which needn't be the lowest way. What is added can squeeze the spectators into the rest of a small cell, which can cost more than on a wide face at this coverage. Only a metal atom that is added, bare or in a complex, may bond to spectators, and not if one of its ligands is their like. Any other bond to one counts as another species, and so as another step. Whether such a layer would form, or last at a process's temperature, isn't tested here.", "the_layer_alone_in_rev-vdW-DF2": {"copies_by_their_bonds": {"C to 1 Ni; C to 1 Si; O to 1 Si (×2)": 2, "C to 1 Si (×2); O to 1 Ni; O to 1 Si": 1}}, "known_errors": ["Against 9 binding energies of H, O and small molecules on Ru, Rh and Ir, derived from measurements, the mean absolute error was 0.33 eV (29% of the mean size) in rev-vdW-DF2, 0.49 (43%) in r²SCAN+rVV10, 0.33 (29%) in optB88-vdW and 0.29 (25%) in RPBE. In rev-vdW-DF2, all of them were too strong. RPBE's error is mostly that of NH₃ and two alkanes, which it binds too weakly or not at all. In rev-vdW-DF2, 7 differences between them of over 0.2 eV (0.61 on average) were 25% off, and 100% had the right sign. So rev-vdW-DF2 missed our pass mark (0.2 eV and 25%, with differences under 50% off and 85% right in sign). Trends between faces are barely tested. No measured case had a halogen, a precursor or a large ligand, or was on Mo or a compound.", "That check is of clean faces. Among spectators only two values were checked, water's binding among O on Ru and CO's barrier to burning among O on Rh (with 0.44 of a layer, against the measured 0.5), and the mean absolute error was 0.18 eV (20% of the mean size) in rev-vdW-DF2, 0.33 (37%) in r²SCAN+rVV10, 0.18 (21%) in optB88-vdW and 0.27 (30%) in RPBE. These are too few for a pass.", "A lower arrangement may exist. A fragment that is no step's reactant has seldom had such a start.", "Of 161 random states and tops on covered faces, a search twice as long from another seed found one lower by over 0.1 eV for 29 (18%), by 1.12 eV at most, and only a higher one for 25. It found one for 1 of the 2 that had none.", "In 14 random cases with no spin in the narrower cells, VASP's r²SCAN+rVV10 gave the saddles' heights over their two ends within 0.008 eV of this program's on average (1.0% of their mean size), and 0.04 eV at worst."], "search": "The learned potential PET-MAD relaxed 64 starts, and then 32 changes to the lowest. Some were set aside, as it bonded to a spectator (5 starts); it broke up (4 starts). Another learned potential relaxed the lowest again. DFT relaxed 4 of the proposed structures.", "reaction": "3 SiH4(g) → SiH3SiHSiH3* + 2.5 H2(g)", "its_energy_eV": {"covered": {"rev-vdW-DF2": -0.96, "r²SCAN+rVV10": -1.07, "optB88-vdW": -0.95, "RPBE": 0.4, "range": "1.47 eV, 174% of their mean size (0.12 eV without RPBE)", "signs": "differ, but only by RPBE's"}, "clean": {"rev-vdW-DF2": -1.17, "r²SCAN+rVV10": -1.23, "optB88-vdW": -1.2, "RPBE": -0.31}}, "rise_from_the_clean_face_eV": {"rev-vdW-DF2": 0.21, "r²SCAN+rVV10": 0.16, "optB88-vdW": 0.24, "RPBE": 0.71, "range": "0.55 eV, 167% of their mean size (0.08 eV without RPBE)", "signs": "agree"}, "in_rev-vdW-DF2": {"bonded": "Si to 1 Ni and 1 Si; H to 1 Ni", "bonded_on_the_clean_face": "Si to 1 Si", "bonds_to_the_slab_Å": {"Si5–Si(s)": [2.33], "Si5–Ni(s)": [2.6], "H6–Ni(s)": [1.7]}, "own_bonds_Å": {"Si1–H2": 1.5, "Si1–H3": 1.49, "Si1–H4": 1.5, "Si1–Si5": 2.36, "Si5–H6": 1.6, "Si5–Si7": 2.36, "Si7–H8": 1.5, "Si7–H9": 1.5, "Si7–H10": 1.49}, "bader_charge_e": -0.1, "bader_charges_e": {"Si1": 1.97, "Si5": 0.4, "Si7": 1.93}, "work_function_eV": {"the_layer_alone": 3.85, "with_it": 3.91}, "wavenumbers_cm-1": "67 77 100 104 125 143 160 224 239 414 425 451 491 502 526 572 822 844 890 911 915 924 1116 1556 2087 2130 2134 2139 2162 2188", "to_the_nearest_spectators_Å": ["H6–H(l) 2.12", "Si7–H(l) 2.90", "Si7–H(l) 2.96"], "structure_Å": "Si1 0.00 0.00 3.05; H2 0.19 -0.17 4.53; H3 -0.45 1.40 2.81; H4 -1.07 -0.95 2.61; Si5 2.06 -0.57 2.04; H6 1.77 -2.08 1.59; Si7 3.56 -0.74 3.85; H8 3.19 0.38 4.77; H9 3.42 -2.02 4.62; H10 4.99 -0.57 3.47; Ni(s) 1.72 -1.99 -0.11; Si(s) 2.98 0.01 -0.01; H(l) 2.65 -3.58 2.81; H(l) 3.96 1.80 2.51; H(l) 4.83 -2.73 2.08"}, "notes": ["Some of the clean face's values are from a cell of another width."], "run_times": ["a search for a fragment's layers with the learned potential PET-MAD (190 atoms): 1,984 s on 16 vCPUs (AMD EPYC).", "anneals by molecular dynamics, and relaxations with a learned potential, and not DFT (162 atoms): 159 s on one shared H100.", "relaxations with a learned potential, and not DFT, 2 runs (162 to 172 atoms): 2 to 3 s each on one shared H100.", "rev-vdW-DF2 relaxation of a slab in our DFT code, 8 runs (162 to 172 atoms): 160 to 891 s each on 16 vCPUs (AMD EPYC, Intel Xeon).", "rev-vdW-DF2 single point on a slab in our DFT code, with a search for lower electronic states, 4 runs (162 to 172 atoms): 80 to 921 s each on 16 vCPUs (AMD EPYC).", "a search for a fragment's poses with the learned potential PET-MAD (130 atoms): 757 s on 16 vCPUs (AMD EPYC).", "a search for a fragment's poses among spectators with the learned potential PET-MAD (172 atoms): 955 s on 16 vCPUs (AMD EPYC).", "r²SCAN+rVV10 single point on a slab in our DFT code, with a search for lower electronic states, 2 runs (162 to 172 atoms): 442 to 1,047 s each on 16 vCPUs (AMD EPYC, Intel Xeon).", "optB88-vdW single point on a slab in our DFT code, with a search for lower electronic states, 2 runs (162 to 172 atoms): 122 to 138 s each on 16 vCPUs (AMD EPYC, Intel Xeon).", "RPBE single point on a slab in our DFT code, with a search for lower electronic states, 2 runs (162 to 172 atoms): 87 to 153 s each on 16 vCPUs (AMD EPYC, Intel Xeon).", "rev-vdW-DF2 force constants of an adsorbate by finite differences in our DFT code, 2 runs (172 atoms): 1,106 to 1,202 s each on 16 vCPUs (AMD EPYC, Intel Xeon)."]}